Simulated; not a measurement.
{"formula": "MgInGaSe4", "space_group": "I-4", "property": "spin–orbit splittings at the band edges", "method": {"name": "r²SCAN with spin–orbit coupling", "program": "dft", "known_error": "In our tests on 11 semiconductors with no atom heavier than tellurium, r²SCAN's split-off energies were typically 5% under the measured ones (in Carrier and Wei, arXiv:cond-mat/0403409), while its gaps are usually too narrow, and its spin splittings have had only one test against measurement (Sakano et al., arXiv:1205.3005)."}, "notes": ["The bands, and so the gap, were made self-consistent with spin–orbit coupling, with no atom moved.", "The remaining notes are on the crystal's structure and ground state.", "The gap in r²SCAN+rVV10 is typically 20 to 30% too narrow, by our tests."], "values": {"r²SCAN_gap_without_the_coupling_eV": 2.26, "r²SCAN_gap_with_the_coupling_eV": 2.14, "valence_top_at": "Γ", "conduction_bottom_at": "Γ", "valence_split_off_energy_eV": 0.37, "valence_spin_splitting_meV": 0, "valence_spin_splitting_coefficient_α_eV_Å": "under 0.05", "conduction_spin_splitting_meV": 0, "conduction_spin_splitting_coefficient_α_eV_Å": "under 0.05"}, "structure": {"cell": {"a": 5.873, "c": 10.936}, "sites": [["Mg", "2a", 0, 0, 0], ["In", "2b", 0, 0, 0.5], ["Ga", "2c", 0, 0.5, 0.25], ["Se", "8g", 0.2461, 0.2509, 0.8594]], "relaxed_in": "r²SCAN+rVV10", "starting_structure": "a calculated one from the Alexandria database"}, "ground_state": {"method": "r²SCAN+rVV10", "program": "dft", "energy_above_hull_meV_per_atom": 7, "magnetic_order": "none"}, "notes_on_the_results": {"notes": ["Without the coupling, the valence edge at Γ has three levels within 36 meV. With it, the second pair of levels there lies 25 meV lower than the first, and the third 388 meV lower. That fits one threefold level which the crystal field has split, with a split-off energy of 374 meV, though the levels' orbitals weren't examined.", "Without the coupling, the conduction edge isn't a threefold level that lies clear of the other bands, so it gets no split-off energy.", "Spins at the valence edge: the band's two branches lie within 1 meV of each other. Near Γ they have no splitting that is linear in k, or one with a coefficient under 0.05 eV Å. The fit gives about 0.035, which is too small to be resolved here.", "Spins at the conduction edge: the band's two branches lie within 1 meV of each other. Near Γ they have no splitting that is linear in k, or one with a coefficient under 0.05 eV Å. The fit gives about 0.037, which is too small to be resolved here."]}, "run_times": {"this_property": ["r²SCAN single point, 2 runs (7 atoms): 10 s (4×4×4 k-mesh) and 13 s (200 k-points) on 4 vCPUs (AMD EPYC).", "r²SCAN single point with band energies, 2 runs (7 atoms, 4×4×4 k-mesh): 11 s (bands at 18 k-points) and 17 s (bands at 62 k-points) on 4 vCPUs (AMD EPYC).", "r²SCAN+SOC single point with band energies (7 atoms, 4×4×4 k-mesh, with a search for the band edges over many further k-points): 15 s on 16 vCPUs (AMD EPYC).", "Together these used 7.4 vCPU-minutes."]}}